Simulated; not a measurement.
{"formula": "Hf2NbAg", "space_group": "P4/mmm", "property": "relaxed structure and formation energy", "method": {"name": "r²SCAN", "program": "dft", "known_error": "On alloys and other crystals with few anions or none in our tests, it missed measured formation enthalpies by 0.05 eV per atom and volumes by 1.5% on average. Its competing phases and elements may have used any of our builds. Put on one zero, their energies agreed within 0.13 meV per atom in nine of ten, but about one magnetic run in fifty ended in another state."}, "notes": ["A learned potential took the relaxation's first steps, and DFT finished it. No distortion of lower symmetry was looked for, except any that an order of spins or orbitals brings, so the crystal may be unstable against one.", "The values with spin–orbit coupling rest on a further run, with no atom moved. All the others leave it out.", "The hull is built from a list of measured and predicted phases of these elements, in the same method. Most of those were relaxed by a learned potential and then loosely by DFT, which in a few left the potential's cell as it was.", "In our tests the cohesive energies of 22 transition metals missed by 0.4 eV per atom on average, and a compound carries its elements' errors in proportion.", "The states at the Fermi level are averaged over about 0.1 eV.", "The formation energy is relative to hcp Hf, bcc Nb and fcc Ag.", "Our list of phases has no other structure of this formula, so none was compared."], "caution": "Some of these results are doubtful; see the notes after them.", "structure": {"cell": {"a": 3.383, "c": 6.906}, "sites": [["Hf", "2g", 0, 0, 0.2392], ["Nb", "1c", 0.5, 0.5, 0], ["Ag", "1d", 0.5, 0.5, 0.5]], "relaxed_in": "r²SCAN", "before_relaxation": {"source": "a calculated one from the Alexandria database", "space_group": "P4/mmm", "cell": {"a": 3.408, "c": 6.885}, "sites": [["Hf", "2g", 0, 0, 0.2385], ["Nb", "1c", 0.5, 0.5, 0], ["Ag", "1d", 0.5, 0.5, 0.5]]}}, "values": {"formation_energy_eV_per_atom": 0.01, "energy_above_hull_meV_per_atom": 89, "cohesive_energy_eV_per_atom": 5.5, "band_gap_eV": 0.0, "states_at_fermi_level_per_eV_per_atom": 0.9, "unenhanced_sommerfeld_coefficient_mJ_per_K2_per_mol_of_atoms": 2.13, "density_g_per_cm3": 11.72, "volume_Å3_per_atom": 19.76, "magnetic_order": "none", "formation_energy_with_spin_orbit_eV_per_atom": 0.008, "band_gap_with_spin_orbit_eV": 0.0, "states_at_fermi_level_with_spin_orbit_per_eV_per_atom": 0.91, "dimensions_of_bonding": 3, "is_polar": false, "nearest_neighbours_Å": {"Hf–Nb": 2.91, "Hf–Ag": 2.99}, "neighbours": {"Hf": "4 Nb at 2.91 Å, 4 Ag at 2.99 Å and 6 Hf (1 at 3.30, 4 at 3.38 and 1 at 3.60 Å)", "Nb": "8 Hf at 2.91 Å, 4 Nb at 3.38 Å and 2 Ag at 3.45 Å", "Ag": "8 Hf at 2.99 Å, 4 Ag at 3.38 Å and 2 Nb at 3.45 Å"}, "lowest_mixture_of_other_formulas": [{"formula": "Hf2Ag", "space_group": "I4/mmm", "share_of_atoms": 0.75, "formation_energy_eV_per_atom": -0.105, "structure_is_from": "the Materials Project"}, {"formula": "Nb", "share_of_atoms": 0.25}], "energy_above_that_mixture_meV_per_atom": 89}, "notes_on_the_results": {"notes": ["In a separate calculation of its elastic constants at 0 K, a strain lowered the structure's energy, so it came out mechanically unstable. These values are for it undistorted.", "No lower state came from starting with parallel or opposed spins."]}, "run_times": {"relaxation_and_ground_state": ["The learned potential PET-MAD, first guess at the structure, which DFT may not use (4 atoms): 12 s on 4 vCPUs (AMD EPYC).", "r²SCAN single point, 17 runs: from 5 s (4 atoms, 384 k-points, light settings) to 26 s (8 atoms, 243 k-points, spin-polarised, light settings) on 4 vCPUs (AMD EPYC), summing to 3.4 min.", "r²SCAN relaxation (4 atoms, 486 k-points, 5 steps): 13 s on 4 vCPUs (AMD EPYC).", "r²SCAN relaxation (4 atoms, 2,700 k-points, 5 steps): 12 s on 16 vCPUs (AMD EPYC).", "r²SCAN single point with band energies (4 atoms, 512 k-points, bands at 256 k-points): 10 s on 4 vCPUs (AMD EPYC).", "r²SCAN single point with density of states (4 atoms, 1,728 k-points): 12 s on 4 vCPUs (AMD EPYC).", "r²SCAN+SOC single point with density of states (4 atoms, 1,728 k-points): 18 s on 16 vCPUs (AMD EPYC).", "Together these used 25 vCPU-minutes."]}}